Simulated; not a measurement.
{"formula": "BaRh2Sn2", "space_group": "I4/mmm", "property": "phonon-limited electrical resistivity", "method": {"name": "Harmonic phonons and their coupling to the electrons by linear response in PBEsol, with spin–orbit coupling, and then the Boltzmann equation, whose result our own script scales to the converged plasma energy", "program": "dft", "known_error": "In our tests on 16 heavy metals it gave 0.6 to 1.3 times the measured resistivities, and typically 0.85 times."}, "notes": ["The mesh of phonons stands for a supercell 11 Å wide. The electrons' smearing of 0.4 eV, with which the phonons were calculated, can hide a weak charge-density wave. For the sums over the Fermi surface, the phonons and their coupling were interpolated onto a much denser mesh.", "The resistivity that is given without an axis is the inverse of the conductivity's mean over directions, the mean free path is a mean too, and the plasma energy a root mean square.", "In our tests on 19 superconductors, which were without spin–orbit coupling, λ in PBEsol missed the value inferred from experiment by a factor of 1.4 on average.", "It's in PBEsol since we don't run r²SCAN's linear response with spin–orbit coupling."], "caution": "Some of these results are doubtful; see the notes after them.", "values": {"resistivity_300K_microohm_cm": 27, "resistivity_by_axis_300K_microohm_cm": {"a": 39, "c": 17}, "resistivity_rise_300K_percent_per_K": 0.34, "resistivity_77K_microohm_cm": 5.7, "resistivity_of_8nm_wire_along_best_of_three_axes_300K_microohm_cm": 32, "current_weighted_mean_free_path_300K_nm": 10, "drude_lifetime_300K_fs": 16, "electronic_thermal_conductivity_by_wiedemann_franz_300K_W_per_m_K": 27, "plasma_energy_eV": 3.4, "plasma_energy_by_axis_eV": {"a": 3.0, "c": 4.2}, "root_mean_square_fermi_speed_1e6_m_per_s": 0.52, "states_of_both_spins_at_fermi_level_per_eV_per_atom": 0.38, "electron_phonon_coupling_lambda": 0.29, "transport_electron_phonon_coupling": 0.28, "phonon_energy_below_which_half_of_the_transport_coupling_lies_meV": 8.2, "phonon_energy_below_which_half_of_the_resistivity_at_77K_lies_meV": 7.3}, "structure": {"cell": {"a": 4.492, "c": 12.04}, "sites": [["Ba", "2a", 0, 0, 0], ["Rh", "4d", 0, 0.5, 0.25], ["Sn", "4e", 0, 0, 0.3603]], "relaxed_in": "r²SCAN", "starting_structure": "a calculated one from the Open Quantum Materials Database"}, "ground_state": {"method": "r²SCAN", "program": "dft", "energy_above_hull_meV_per_atom": 0, "magnetic_order": "none"}, "notes_on_the_results": {"notes": ["The values aren't for the structure given, but for the one to which it relaxes again in PBEsol without spin–orbit coupling, where its volume is 3.8% smaller.", "In μΩ cm, the resistivity is 1207 times the transport coupling, λ_tr, over the square of the plasma energy in eV, times 0.98 for how fully 300 K excites the phonons, and times 0.94 for the rest: the current favours the states that scatter least, and the bands change within kT of the Fermi level. The rise with temperature and the value at 77 K are by Ziman's formula, which at 77 K lay 10 to 80% above the full Boltzmann equation in our tests.", "The wire is a square one along c, the best of three directions at right angles, whose walls scatter every electron diffusely. Wires in other directions may differ: in our two tests on cubic metals, they gave up to 7% more in NiAl, and about twice as much in ReO₃.", "The mean free path isn't scaled to the converged plasma energy, and its convergence with the mesh for the Fermi surface wasn't checked. With an eighth of the points on the mesh for the Fermi surface, the resistivity comes out 2% lower, and changes by up to 3% along single directions, and the wire's differs by 2%. The full mesh's density of states is within 3% of the converged one. The phonons' own mesh wasn't refined. The phonons were calculated directly at none of the wavevectors that would double the primitive cell, so an instability there could be missed."]}, "run_times": {"this_property": ["PBEsol single point, 2 runs (5 atoms): 5 s (75 k-points) and 12 s (864 k-points) on 4 vCPUs (Intel Xeon).", "PBEsol relaxation (5 atoms, 288 k-points, 6 steps): 10 s on 4 vCPUs (Intel Xeon).", "PBEsol+SOC DFPT electron–phonon coupling with its ground state, Boltzmann resistivity and Eliashberg equations (5 atoms, 243 k-points, 9-point q-mesh, 4,608-point fine k- and q-mesh): 43 min on 60 vCPUs (Intel Xeon).", "Together these used 43 vCPU-hours."]}}